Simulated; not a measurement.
{"formula": "WRu7", "space_group": "P-6m2", "property": "vacancy", "of": {"defect": "W vacancy", "ends_as": "Ru on W's site beside a vacancy of Ru", "charge": 0}, "method": {"name": "r²SCAN supercell, relaxed in a fixed cell", "program": "dft", "known_error": "In 25 pure metals the vacancy's energy was 0.3 eV from the measured one on average and up to 1.1 eV off; no alloy or metallic compound was checked, and of magnetic compounds only two oxides, whose O vacancies were 0.3 and 0.9 eV too high."}, "notes": ["It is in a supercell of 48 atoms that repeats every 9.4 Å.", "In the compound the chemical potential of W is at most its element's, and wherever it is lower, the vacancy costs less by as much.", "The values leave out spin–orbit coupling."], "structure": {"cell": {"a": 5.44, "c": 4.299}, "sites": [["W", "1a", 0, 0, 0], ["Ru", "1d", "1/3", "2/3", 0.5], ["Ru", "3j", 0.4966, 0.5034, 0], ["Ru", "3k", 0.8309, 0.1691, 0.5]], "relaxed_in": "r²SCAN", "starting_structure": "an ordered model of a disordered alloy, made by putting other elements into a structure from the Materials Project or the Crystallography Open Database and relaxing it with the learned potential PET-OMat"}, "values": {"formation_energy_with_its_atom_put_in_its_element_eV": 3.13, "the_same_with_no_atom_moved_eV": 4.17, "element_as": "bcc W (space group Im-3m)", "change_of_net_moment_muB": 0.0}, "ground_state": {"method": "r²SCAN", "program": "dft", "energy_above_hull_meV_per_atom": 0, "magnetic_order": "none"}, "notes_on_the_results": {"notes": ["Relaxing moves the nearest atoms: 12 Ru by up to 2.72 Å inwards. One Ru atom moves into the empty site and leaves its own, so the defect is an antisite beside a vacancy of Ru. The distances that shorten by 0.4 Å or more, to under 3.6 Å, are 2 Ru–Ru from 3.80 to 2.65 Å, 4 Ru–Ru from 4.71 to 2.69 Å and 1 Ru–Ru from 5.44 to 2.71 Å.", "A learned potential (PET-OMat) gave DFT its first guess, and found no other low minimum by pushing the atoms around this vacancy. The potential also relaxed nearby atoms of other elements into the empty site. Only its lowest result was a further starting structure for DFT, with one Ru moved in from 2.7 Å away. That led to the lowest form. A form with the site still empty could persist behind a barrier, which wasn't calculated. Such a search can miss a still lower form. Also relaxed: the same site from its first guess, 0.82 eV higher (its largest move is W's 0.08 Å)."]}, "run_times": {"this_property": ["The learned potential PET-OMat, relaxations of a supercell with a vacancy (47 atoms, 1 defect position): 29 s on 16 vCPUs (AMD EPYC).", "r²SCAN relaxation in a fixed cell, 3 runs (3×3×3 k-mesh): from 46 s (47 atoms, 6 steps) to 5.0 min (47 atoms, 4 steps) on 16 vCPUs, summing to 8.0 min.", "r²SCAN single point, 6 runs (47 atoms): from 41 s (3×3×3 k-mesh, spin-polarised) to 6.6 min (6×6×6 k-mesh) on 16 vCPUs, summing to 16 min.", "r²SCAN single point, 3 runs: from 6 s (8 atoms, 162 k-points) to 51 s (47 atoms, 3×3×3 k-mesh) on 4 vCPUs, summing to 85 s.", "Together these used 6.7 vCPU-hours.", "Its runs, timed or not, include those on the perfect crystal, but not any shared ones behind its element's energy.", "Besides those, the learned potential PET-OMat, relaxations with an atom of another element moved into the empty site: 5 min on 16 vCPUs (AMD EPYC), for 64 vacancies at once."]}}